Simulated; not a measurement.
{"formula": "IrSe2", "space_group": "Pnma", "property": "Bader charges", "method": {"name": "r²SCAN, with Bader's analysis of the density", "program": "our DFT code", "known_error": "In our tests on over 100 crystals, our DFT code's and VASP's mean charges of an element differed by 0.01 e in the median, and by about 0.3 e at most, in perchlorates, where our DFT code's match a calculation with all the electrons."}, "notes": ["Sites are numbered by element in the order of the structure's list, and are given only where an element's atoms differ by 0.05 e or more.", "A Bader charge is not an oxidation state: in a salt it's usually smaller, and in an alloy it also counts how the atoms share the space.", "Our own script averages the atoms' charges, and gives any maximum of the density on a bond between two like atoms of a non-metal or metalloid to those atoms.", "The values leave out spin–orbit coupling."], "caution": "The crystal's structure or ground state is in some doubt; see the notes after the results.", "values": {"mean_charges_e": {"Ir": 0.23, "Se": -0.11}, "charges_of_unlike_sites_e": {"Se1": -0.19, "Se2": -0.06, "Se3": -0.06, "Se4": -0.15}, "mean_basin_volumes_Å3": {"Ir": 17.5, "Se": 21.0}}, "structure": {"cell": {"a": 21.147, "b": 3.762, "c": 5.98}, "sites": [["Ir", "4c", 0.0764, 0.25, 0.0692], ["Ir", "4c", 0.3048, 0.25, 0.057], ["Se", "4c", 0.1223, 0.25, 0.4501], ["Se", "4c", 0.2617, 0.25, 0.6814], ["Se", "4c", 0.3614, 0.25, 0.4264], ["Se", "4c", 0.491, 0.25, 0.7236]], "relaxed_in": "r²SCAN", "starting_structure": "a measured one from the Crystallography Open Database"}, "ground_state": {"method": "r²SCAN", "program": "our DFT code", "energy_above_hull_meV_per_atom": 0, "magnetic_order": "none"}, "notes_on_the_results": {"notes": ["The remaining notes are on the crystal's structure and ground state.", "Only estimates put some other structures of this formula higher, so one may still be lower. They rest partly on a stored DFT result in VASP's r²SCAN, shifted by a fit to the scale of our DFT code's r²SCAN, and partly on a structure that a learned potential relaxed, and DFT didn't.", "In r²SCAN, a gap as narrow as this crystal's is often half the real one, or less."]}, "run_times": {"this_property": ["Our DFT code, r²SCAN single point with Bader charges (24 atoms, 80 k-points): 23 s on 16 vCPUs (AMD EPYC)."]}}